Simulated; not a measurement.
{"formula": "AgBSe2", "space_group": "Cc", "property": "refractive index and optical absorption", "method": {"name": "r²SCAN by independent particles, moved to HSE06's gap, without excitons, local fields, phonons or spin–orbit coupling", "program": "dft", "known_error": "In our tests on 54 crystals with direct gaps over 1.2 eV, it missed the refractive index measured below the gap by 3% on average, while Abbe numbers were about a quarter too high, and absorption near the edge was often only half the measured."}, "notes": ["The onsets share the error of HSE06's gap. In our tests on 80 compounds of Cu or Ag, HSE06 missed the measured gap by 0.35 eV on average, and was usually too narrow.", "Coordinates of k are in the reciprocal axes of the conventional cell.", "The remaining notes are on the crystal's structure and ground state.", "r²SCAN puts Cu's and Ag's filled d levels too high, so such a compound's gap is typically 0.6 to 1.1 eV too narrow, and can close."], "caution": "The crystal's structure or ground state is in some doubt; see the notes after the results.", "structure": {"cell": {"a": 4.51, "b": 14.973, "c": 5.925, "beta": 111.3}, "sites": [["Ag", "4a", 0, 0.2028, 0], ["B", "4a", 0.1437, 0.4467, 0.8768], ["Se", "4a", 0.1221, 0.3292, 0.74], ["Se", "4a", 0.1384, 0.4398, 0.2107]], "relaxed_in": "r²SCAN", "starting_structure": "a calculated one from the Alexandria database"}, "values": {"refractive_index_at_long_wavelengths": 2.53, "electronic_permittivity": 6.4, "refractive_index_at_589_nm": 2.84, "refractive_index_at_589_nm_by_polarisation": {"perpendicular to the bc plane": 2.36, "along c": 2.97, "along b": 3.15}, "birefringence_at_long_wavelengths": 0.51, "birefringence_at_589_nm": 0.79, "abbe_number": null, "onset_of_direct_absorption_at_1_per_μm_eV": 2.44, "onset_above_band_gap_eV": 0.5, "onset_of_direct_absorption_at_10_per_μm_eV": 2.55, "direct_absorption_at_589_nm_per_μm": 0, "efficiency_of_an_ideal_solar_cell_0.5_μm_thick_by_direct_absorption_percent": 10.5}, "ground_state": {"method": "r²SCAN", "program": "dft", "energy_above_hull_meV_per_atom": 73, "magnetic_order": "none"}, "notes_on_the_results": {"notes": ["Every transition is moved up by 0.56 eV, which makes the least direct gap 2.41 eV, as in HSE06. The band gap in HSE06 is 1.93 eV, and without phonons nothing is absorbed between the two.", "The transition across r²SCAN's least direct gap, at the zone-boundary point k = (0, 1, 0), is weak: its Kane energy 2|p|²/m is 0.71 eV, as a mean over polarisations. The first transition at that point whose mean Kane energy is 1 eV or more lies 1.40 eV higher.", "Some polarisation reaches 1 per μm at 2.41 eV, and at 2.55 eV all of them do, a spread of 0.14 eV. The first polarisation lies along b and the last at 5° from a, 90° apart.", "Up to 9 eV, the mean ε₂, smoothed by 0.1 eV, has peaks of 6.3 at 3.6 eV and 7.2 at 5.5 eV.", "The mean index rises by 0.5842 from 656 to 486 nm, for an Abbe number of 3.2, which doesn't count, since the crystal absorbs at or near those wavelengths.", "Sunlight (AM1.5G) offers 16.2 mA/cm² above the band gap of 1.93 eV, of which a film 500 nm thick on a mirror, with no reflection at its front, absorbs 7.1 by direct transitions. With only the radiative loss of a perfect absorber with that gap, a film's efficiency would be 10.5%. With so indirect a gap a real film also absorbs with a phonon's help, as silicon does, and could be far more efficient.", "The remaining notes are on the crystal's structure and ground state.", "Another structure of this formula, one built by analogy with a form of CuBSe₂, in space group I-42d, lies 19 meV per atom below the crystal."]}, "run_times": {"this_property": ["HSE06 single point with band energies (8 atoms, 80 k-points, bands at 1 k-point): 52 s on 16 vCPUs (AMD EPYC).", "r²SCAN single point with independent-particle optics (8 atoms, 96 k-points, 24-point k-mesh for the optics, 90 bands, k·p interpolation between the k-points): 45 s on 4 vCPUs (AMD EPYC).", "r²SCAN single point with independent-particle optics (8 atoms, 96 k-points, 1 k-point for the optics, 15 empty bands): 25 s on 4 vCPUs (AMD EPYC).", "Together these used 19 vCPU-minutes."]}}